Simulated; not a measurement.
{"formula": "Sr2AlVO5", "space_group": "Ima2", "property": "band gap", "method": {"name": "HSE06, without phonons or spin–orbit coupling", "program": "dft", "known_error": "In our tests on seven magnetic oxides of Ti or V, HSE06's gap was 0.9 to 2.2 eV wider than the measured one."}, "notes": ["HSE06 can hold up moments and open a false gap in a compound that is really a metal, as many with one d electron or a mixed valence are.", "Coordinates of k are in the reciprocal axes of the conventional cell.", "The remaining notes are on the crystal's structure and ground state.", "r²SCAN+U can choose the wrong magnetic order, or give one to a crystal that really has none."], "structure": {"cell": {"a": 14.97, "b": 5.721, "c": 5.501}, "sites": [["Sr", "8c", 0.1136, 0.0183, 0], ["Al", "4b", 0.25, 0.5737, 0.023], ["V", "4a", 0, 0, 0.4948], ["O", "4b", 0.25, 0.6802, 0.3263], ["O", "8c", 0.0098, 0.7481, 0.2478], ["O", "8c", 0.1461, 0.0606, 0.4833]], "relaxed_in": "r²SCAN+U (U = 1 eV on V)", "starting_structure": "a guess, made by putting other elements into another crystal's structure, and relaxing or resizing it with learned potentials"}, "values": {"band_gap_eV": 2.46, "gap_type": "indirect", "valence_top_at": "zone-boundary point k = (0.5, 0, 0.5)", "conduction_bottom_at": "Γ", "least_direct_gap_eV": 2.6, "least_direct_gap_at": "Γ", "sizes_of_the_largest_moments_within_atomic_spheres_μB": {"V": 1.51}}, "ground_state": {"method": "r²SCAN+U", "program": "dft", "energy_above_hull_meV_per_atom": 0, "band_gap_eV": 1.09, "magnetic_order": "antiferromagnetic"}, "run_times": {"this_property": ["HSE06 single point with band energies (18 atoms, 32 k-points, bands at 2 k-points, spin-polarised): 73 s on 16 vCPUs (AMD EPYC)."]}}